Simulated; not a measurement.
{"material": "amorphous Zr₀.₉Al₀.₁O₁.₉₅ on Si", "family": "amorphous insulators on silicon, germanium and other cubic channels", "design": {"channel": "Si", "host": "Zr", "guest": "Al", "share": 0.1, "nitrogen": 0}, "what": "one cell of amorphous Zr₀.₉Al₀.₁O₁.₉₅", "formula": "Al4Zr31O68", "method": "Quenched from the melt with the learned potential PET-MAD, which also gave the vibrations, and relaxed with its cell in r²SCAN (our DFT code). The gap with vibrations is from one snapshot, so its difference from the gap at rest is noisy. A gap is at Γ. It passes over one filled level for every 20 anions, and up to as many empty ones that are spread over fewer than ten atoms. The optical permittivity is from r²SCAN in VASP.", "check_against_measurements": {"summary": "This method failed its check, against internal photoemission from one group on 12 channels and photoemission from seven groups on silicon. Between channels, a change in the insulator's conduction edge over the channel's valence edge was 0.68 eV off (root mean square), where 0.5 was allowed and predicting no change gives 0.70. A change of insulator was 0.69 eV off for electrons, against 0.64, and 0.87 for holes, against 0.92. Without silica, both were about twice as far off as predicting no change. Against internal photoemission, the conduction edges of insulators other than silica lay 0.5 eV too low on silicon, on average, and 0.5 eV too high on germanium. Barriers for holes were 0.7 eV too high on average, and Al₂O₃'s and HfO₂'s on silicon 0.9 to 2.3 eV too high. Nine of the alloy channels weren't compared, SiGe among them. The channel's gap, which the barrier for electrons subtracts, is unchecked, as are the density, the permittivity and the bonds.", "properties": {}}, "caveats": ["By our own rule, a cell is partly crystallised if its cations' strongest Bragg peak is over half a perfect crystal's. Glassy ones have 0.15 to 0.4 of it, and some lie between.", "The hybrid's gaps of these glasses can miss those of real films by about 2 eV either way. Silica's is 9.9 eV against a measured 8.9 (Afanas'ev and Stesmans, 2000)."], "quench_ps": 13.8, "partly_crystallised": false, "density_g_cm3": 5.071, "optical_permittivity_zz": 4.3, "gap_ev": {"r2scan": 4.213, "hse06": 5.314, "dielectric_dependent_pbe0": 5.915, "dielectric_dependent_pbe0_with_vibrations": 5.648}, "cations": {"Al": {"anions_around": 5.0, "median_bond_angstrom": 1.835}, "Zr": {"anions_around": 6.581, "median_bond_angstrom": 2.148}}, "largest_force_left_ev_angstrom": 0.013, "structure_from_learned_potential": {"lattice_angstrom": [[11.041, 0.0, 0.0], [0.0, 11.041, 0.0], [0.0, 0.0, 11.041]], "sites_fractional": [["O", 0.909, 0.0751, 0.8087], ["O", 0.3718, 0.3865, 0.4482], ["O", 0.6094, 0.5421, 0.5081], ["Zr", 0.6929, 0.1707, 0.3658], ["O", 0.8043, 0.5212, 0.6813], ["O", 0.5491, 0.7881, 0.4238], ["Zr", 0.8979, 0.7529, 0.0267], ["O", 0.5296, 0.0702, 0.3783], ["O", 0.1824, 0.8489, 0.6565], ["Zr", 0.2247, 0.5123, 0.3841], ["O", 0.2468, 0.7065, 0.3153], ["O", 0.9724, 0.5691, 0.9942], ["O", 0.6415, 0.2015, 0.9551], ["Al", 0.3854, 0.0118, 0.33], ["O", 0.7589, 0.6706, 0.9287], ["Zr", 0.4562, 0.2282, 0.0252], ["O", 0.692, 0.4583, 0.0219], ["Zr", 0.4345, 0.6975, 0.3045], ["O", 0.0588, 0.535, 0.2844], ["Zr", 0.202, 0.8702, 0.8762], ["Zr", 0.637, 0.623, 0.0798], ["O", 0.2264, 0.8124, 0.0578], ["Zr", 0.0868, 0.4353, 0.101], ["O", 0.0889, 0.0059, 0.13], ["O", 0.1711, 0.3027, 0.8031], ["Zr", 0.5353, 0.7897, 0.8103], ["O", 0.5033, 0.2912, 0.1868], ["O", 0.9976, 0.1765, 0.2746], ["O", 0.9796, 0.2718, 0.6904], ["O", 0.4948, 0.7455, 0.1333], ["Zr", 0.9747, 0.3474, 0.3505], ["O", 0.2818, 0.4893, 0.7041], ["Zr", 0.2833, 0.17, 0.7655], ["O", 0.4275, 0.8714, 0.6865], ["Zr", 0.1679, 0.9789, 0.5294], ["O", 0.0147, 0.7917, 0.3958], ["O", 0.2425, 0.1342, 0.5878], ["Zr", 0.0065, 0.2168, 0.8771], ["Al", 0.3838, 0.8431, 0.0731], ["O", 0.1609, 0.9849, 0.3493], ["Al", 0.6505, 0.6993, 0.514], ["Zr", 0.4547, 0.4718, 0.6105], ["Zr", 0.7665, 0.3045, 0.0959], ["Zr", 0.5258, 0.4147, 0.3102], ["O", 0.8808, 0.348, 0.9127], ["Zr", 0.8496, 0.1357, 0.6392], ["O", 0.32, 0.1309, 0.0847], ["O", 0.5087, 0.1094, 0.6124], ["Zr", 0.1057, 0.4193, 0.66], ["Zr", 0.3638, 0.5369, 0.8781], ["Zr", 0.9133, 0.0465, 0.1658], ["Zr", 0.274, 0.6876, 0.6326], ["O", 0.0087, 0.7485, 0.1713], ["O", 0.7945, 0.7265, 0.452], ["O", 0.7089, 0.346, 0.2773], ["O", 0.3904, 0.8725, 0.9173], ["O", 0.401, 0.292, 0.6626], ["O", 0.4451, 0.6321, 0.7159], ["O", 0.3631, 0.9024, 0.2223], ["O", 0.0234, 0.5332, 0.7767], ["O", 0.8778, 0.1593, 0.0218], ["O", 0.7366, 0.2777, 0.6633], ["O", 0.1683, 0.0484, 0.8403], ["O", 0.3587, 0.948, 0.4751], ["O", 0.3711, 0.5225, 0.2641], ["O", 0.8702, 0.492, 0.4201], ["Zr", 0.7504, 0.4201, 0.5464], ["O", 0.6429, 0.7968, 0.6429], ["O", 0.5057, 0.6384, 0.9346], ["O", 0.3725, 0.6169, 0.4889], ["O", 0.6372, 0.9005, 0.9081], ["O", 0.8435, 0.2529, 0.4618], ["O", 0.2361, 0.6865, 0.8222], ["O", 0.3155, 0.157, 0.3328], ["O", 0.438, 0.1444, 0.8534], ["O", 0.8489, 0.9265, 0.0301], ["O", 0.7396, 0.0304, 0.507], ["O", 0.5803, 0.2998, 0.4633], ["O", 0.7369, 0.1363, 0.1946], ["O", 0.5895, 0.577, 0.2557], ["O", 0.1694, 0.3501, 0.2467], ["Zr", 0.9143, 0.6531, 0.3173], ["Zr", 0.8367, 0.5123, 0.8584], ["O", 0.1463, 0.5858, 0.5478], ["O", 0.2031, 0.5308, 0.984], ["O", 0.1046, 0.2654, 0.0377], ["O", 0.4042, 0.3783, 0.9477], ["Zr", 0.7483, 0.0435, 0.9139], ["O", 0.04, 0.7767, 0.9015], ["Zr", 0.4032, 0.2046, 0.4917], ["Zr", 0.534, 0.9363, 0.555], ["Zr", 0.8713, 0.8966, 0.458], ["Al", 0.097, 0.6203, 0.8932], ["O", 0.695, 0.0758, 0.7431], ["O", 0.8421, 0.9439, 0.2959], ["O", 0.9198, 0.3842, 0.1668], ["O", 0.1076, 0.3707, 0.4782], ["Zr", 0.1793, 0.1629, 0.1973], ["O", 0.9833, 0.0115, 0.5563], ["O", 0.7933, 0.6777, 0.1714], ["Zr", 0.1514, 0.8408, 0.2344], ["Zr", 0.5744, 0.2284, 0.7469], ["O", 0.5734, 0.4167, 0.7345]]}, "structure_after_r2scan": {"lattice_angstrom": [[10.955, -0.216, 0.095], [-0.216, 10.994, 0.111], [0.095, 0.111, 10.947]], "sites_fractional": [["O", 0.9043, 0.0554, 0.8154], ["O", 0.3521, 0.3848, 0.4482], ["O", 0.6203, 0.5504, 0.5144], ["Zr", 0.6812, 0.1571, 0.3877], ["O", 0.8636, 0.493, 0.68], ["O", 0.5553, 0.7831, 0.4196], ["Zr", 0.9072, 0.7651, 0.0384], ["O", 0.5519, 0.0316, 0.3541], ["O", 0.1903, 0.8636, 0.6649], ["Zr", 0.2035, 0.5201, 0.3925], ["O", 0.2306, 0.7005, 0.3196], ["O", 0.9843, 0.5834, 0.0178], ["O", 0.6427, 0.1924, 0.9415], ["Al", 0.3948, 0.0209, 0.3028], ["O", 0.7866, 0.6799, 0.9216], ["Zr", 0.4612, 0.2061, 0.0255], ["O", 0.7118, 0.464, 0.9943], ["Zr", 0.4272, 0.6923, 0.2986], ["O", 0.041, 0.5358, 0.2913], ["Zr", 0.2208, 0.8881, 0.8764], ["Zr", 0.6271, 0.6204, 0.072], ["O", 0.2415, 0.8474, 0.065], ["Zr", 0.0675, 0.4253, 0.0951], ["O", 0.0854, 0.0189, 0.138], ["O", 0.1594, 0.326, 0.8225], ["Zr", 0.531, 0.7793, 0.8043], ["O", 0.3372, 0.2926, 0.1257], ["O", 0.0096, 0.1685, 0.3031], ["O", 0.9838, 0.2582, 0.7061], ["O", 0.5058, 0.7548, 0.1267], ["Zr", 0.9629, 0.3416, 0.3587], ["O", 0.2744, 0.4883, 0.6953], ["Zr", 0.2831, 0.2076, 0.7769], ["O", 0.4267, 0.8513, 0.6664], ["Zr", 0.1677, 0.9814, 0.5278], ["O", 0.0631, 0.8615, 0.4214], ["O", 0.2339, 0.1469, 0.6024], ["Zr", 0.0119, 0.1999, 0.8847], ["Al", 0.4061, 0.8777, 0.0818], ["O", 0.2153, 0.0182, 0.3232], ["Al", 0.6598, 0.7041, 0.5113], ["Zr", 0.4535, 0.476, 0.5896], ["Zr", 0.7602, 0.3041, 0.074], ["Zr", 0.4466, 0.3744, 0.2637], ["O", 0.9252, 0.3642, 0.9403], ["Zr", 0.8478, 0.1263, 0.6497], ["O", 0.4204, 0.0433, 0.119], ["O", 0.5446, 0.1254, 0.582], ["Zr", 0.0805, 0.4338, 0.6747], ["Zr", 0.3569, 0.5172, 0.8726], ["Zr", 0.9135, 0.0615, 0.1739], ["Zr", 0.2778, 0.6924, 0.6386], ["O", 0.9983, 0.7644, 0.2027], ["O", 0.8135, 0.7273, 0.4518], ["O", 0.5755, 0.2985, 0.1433], ["O", 0.4042, 0.8743, 0.9126], ["O", 0.4123, 0.2908, 0.6593], ["O", 0.4485, 0.6189, 0.7137], ["O", 0.3708, 0.8674, 0.256], ["O", 0.0397, 0.5617, 0.7971], ["O", 0.8623, 0.1565, 0.0169], ["O", 0.7513, 0.2709, 0.6994], ["O", 0.1687, 0.071, 0.8579], ["O", 0.3664, 0.9952, 0.4808], ["O", 0.3392, 0.5222, 0.2558], ["O", 0.834, 0.4766, 0.4052], ["Zr", 0.7465, 0.4143, 0.5709], ["O", 0.65, 0.7968, 0.641], ["O", 0.5039, 0.6193, 0.9293], ["O", 0.3708, 0.62, 0.4851], ["O", 0.6434, 0.8715, 0.9128], ["O", 0.8279, 0.2528, 0.4815], ["O", 0.2513, 0.6951, 0.8303], ["O", 0.3629, 0.1868, 0.3176], ["O", 0.4281, 0.1257, 0.8509], ["O", 0.842, 0.9291, 0.0494], ["O", 0.7437, 0.0166, 0.5143], ["O", 0.5688, 0.2988, 0.4119], ["O", 0.7684, 0.1836, 0.23], ["O", 0.5595, 0.5395, 0.2236], ["O", 0.144, 0.3547, 0.2603], ["Zr", 0.8885, 0.6297, 0.3081], ["Zr", 0.8587, 0.5225, 0.8689], ["O", 0.1375, 0.603, 0.5554], ["O", 0.2087, 0.5259, 0.9929], ["O", 0.0995, 0.2487, 0.0539], ["O", 0.4129, 0.3477, 0.8932], ["Zr", 0.7416, 0.0258, 0.9143], ["O", 0.0598, 0.7917, 0.9221], ["Zr", 0.3946, 0.1942, 0.5009], ["Zr", 0.5434, 0.9343, 0.5409], ["Zr", 0.8878, 0.9037, 0.4578], ["Al", 0.115, 0.6368, 0.9161], ["O", 0.6823, 0.0569, 0.7442], ["O", 0.8383, 0.9507, 0.2997], ["O", 0.8992, 0.3837, 0.1788], ["O", 0.0801, 0.3856, 0.4934], ["Zr", 0.1831, 0.1772, 0.2119], ["O", 0.9871, 0.0271, 0.5643], ["O", 0.7834, 0.6678, 0.1673], ["Zr", 0.1633, 0.8534, 0.2412], ["Zr", 0.5767, 0.2213, 0.7488], ["O", 0.5951, 0.4097, 0.6924]]}, "run_times": ["r²SCAN and HSE06 on the channel's crystal in our DFT code (8 atoms): 26 s on 16 vCPUs (Intel Xeon).", "melt, quench and vibrations of the glass with PET-MAD, 6 runs (103 atoms): 2,084 to 2,220 s each on 4 vCPUs (AMD EPYC).", "r²SCAN relaxation of the glass in our DFT code, 6 runs (103 atoms): 127 to 911 s each on 16 vCPUs (AMD EPYC, Intel Xeon).", "levels of the glass in our DFT code, once with HSE06 and twice with dielectric-dependent PBE0, 6 runs (103 atoms): 203 to 425 s each on 16 vCPUs (AMD EPYC, Intel Xeon).", "melt and quench of the insulator on the channel with PET-MAD, 10 runs (216 atoms): 634 to 1,511 s each on 16 vCPUs (AMD EPYC, Intel Xeon).", "r²SCAN relaxation of the stack in our DFT code, 10 runs (216 atoms): 93 to 169 s each on 16 vCPUs (AMD EPYC, Intel Xeon)."]}